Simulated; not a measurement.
{"formula": "Ba3P3O10Cl", "space_group": "Pca2_1", "property": "relaxed structure and ground state", "method": {"name": "revPBE", "program": "dft", "in_general": "The crystal is relaxed with density functional theory in a plane-wave PAW code, using revPBE, a GGA functional, with spin. DFT starts from a learned potential's guess (PET-MAD or PET-OMat) where that lies near the starting structure, and from the starting structure too where the guess goes far. A few collinear magnetic orders are tried wherever a moment survives, and the relaxation keeps the starting symmetry unless such an order lowers it. All this is at 0 K, for perfectly ordered crystals, without zero-point energy, spin–orbit coupling, a Hubbard U or long-range dispersion forces."}, "structure": {"cell": {"a": 14.692, "b": 5.74, "c": 14.589}, "sites": [["Ba", "4a", 0.0588, -0.0004, 0], ["Ba", "4a", 0.1852, 0.4919, 0.4256], ["Ba", "4a", 0.2012, 1.0062, 0.713], ["P", "4a", 0.033, 0.5067, 0.6553], ["P", "4a", 0.0802, 0.512, 0.8597], ["P", "4a", 0.175, 0.486, 0.1342], ["O", "4a", 0.0062, 0.5255, 0.9334], ["O", "4a", 0.0216, 0.539, 0.7641], ["O", "4a", 0.0489, 0.2522, 0.6318], ["O", "4a", 0.0661, 0.4016, 0.1236], ["O", "4a", 0.0992, 0.6838, 0.6159], ["O", "4a", 0.1311, 0.2775, 0.8578], ["O", "4a", 0.1459, 0.7223, 0.8638], ["O", "4a", 0.1807, 0.7369, 0.0979], ["O", "4a", 0.2036, 0.4588, 0.2343], ["O", "4a", 0.2198, 0.3014, 0.0716], ["Cl", "4a", 0.1293, 0.9888, 0.3748]], "relaxed_in": "revPBE", "starting_structure": "a measured one from the Crystallography Open Database", "before_relaxation": {"space_group": "Pca2_1", "cell": {"a": 14.277, "b": 5.597, "c": 14.159}, "sites": [["Ba", "4a", 0.0577, 0.0127, 0], ["Ba", "4a", 0.1829, 0.4991, 0.4269], ["Ba", "4a", 0.2027, 0.9973, 0.7132], ["P", "4a", 0.0349, 0.5034, 0.6515], ["P", "4a", 0.0852, 0.5137, 0.8594], ["P", "4a", 0.1774, 0.4913, 0.1316], ["O", "4a", 0.0082, 0.5182, 0.9326], ["O", "4a", 0.0298, 0.5447, 0.7604], ["O", "4a", 0.0508, 0.2467, 0.6299], ["O", "4a", 0.0676, 0.4099, 0.1254], ["O", "4a", 0.098, 0.6797, 0.605], ["O", "4a", 0.1385, 0.2804, 0.8571], ["O", "4a", 0.1481, 0.7301, 0.8671], ["O", "4a", 0.1841, 0.7352, 0.0879], ["O", "4a", 0.208, 0.4827, 0.2329], ["O", "4a", 0.2205, 0.2921, 0.0728], ["Cl", "4a", 0.1205, 0.9963, 0.3612]]}}, "values": {"volume_Å3_per_atom": 18.09, "density_g_per_cm3": 3.78, "formation_energy_eV_per_atom": -2.564, "band_gap_eV": 5.31, "least_direct_gap_eV": 5.31, "magnetic_order": "none"}, "measured": ["Measured at an unlisted temperature: a = 14.277 Å, b = 5.597 Å and c = 14.159 Å (Yu et al., Journal of the American Chemical Society, 2013; COD 4120694). The relaxed volume is 8.7% larger. In the measured cell, the relaxed fractional coordinates put every atom within 0.21 Å of its measured place."], "notes_on_the_results": {"notes": ["Relaxed Ba₃P₃O₁₀Cl: space group Pca2_1, 68 atoms in the primitive cell, 18.09 Å³ per atom, 3.78 g/cm³", "Neighbours: Ba1 has 9 O at 2.74 to 3.40 Å and 1 Cl at 3.31 Å [1 more O at 3.88 Å]. Ba2 has 7 O at 2.77 to 3.49 Å and 2 Cl at 3.06 and 3.09 Å [2 more O at 3.85 to 3.87 Å]. Ba3 has 8 O (7 at 2.77 to 2.97 and 1 at 3.45 Å) and 1 Cl at 3.43 Å [1 more O at 3.84 Å]. P1, P2 and P3 have 4 O at 1.52 to 1.68 Å. O1, O6, O7 and O10 have 1 P at 1.53 to 1.55 Å and 3 Ba at 2.77 to 3.26 Å. O2 has 2 P at 1.61 and 1.65 Å (140° apart). O3 has 1 P at 1.52 Å and 2 Ba at 2.88 and 2.90 Å. O4 has 2 P at 1.62 and 1.68 Å (138° apart) and 1 Ba at 2.93 Å. O5 has 1 P at 1.52 Å and 3 Ba (1 at 2.77, 1 at 3.24 and 1 at 3.40 Å). O8 and O9 have 1 P at 1.53 to 1.54 Å and 3 Ba (2 at 2.74 to 2.97 and 1 at 3.45 to 3.49 Å). Cl has 4 Ba at 3.06 to 3.43 Å. The shortest Ba–P distance is 3.48 Å.", "Formation energy: −2.564 eV per atom, from bcc Ba (space group Im-3m), black P (space group Cmce; measured enthalpies usually start from red P or else from white P, which lies higher), O₂ molecules and Cl₂ molecules.", "Magnetism: no moments survive from a start with parallel spins.", "Band gap (revPBE): 5.31 eV, direct, at Γ."]}, "run_times": {"this_calculation": ["The learned potential PET-MAD, first guess at the structure, which DFT may not use (68 atoms): 23 s on 4 vCPUs (Intel Xeon).", "revPBE single point, 2 runs (68 atoms): 22 s (8 k-points, spin-polarised) and 89 s (32 k-points) on 16 vCPUs.", "revPBE relaxation (68 atoms, 8 k-points, 8 steps): 53 s on 16 vCPUs (Intel Xeon).", "revPBE single point with band energies, 2 runs (68 atoms, 8 k-points): 50 s (bands at 4 k-points) and 2.8 min (bands at 24 k-points) on 16 vCPUs.", "Together these used 1.7 vCPU-hours."]}}